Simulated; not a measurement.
{"formula": "CsNdNb2O7", "space_group": "P4/mmm", "property": "Bader charges", "method": {"name": "r²SCAN, with Bader's analysis of the density", "program": "our DFT code", "known_error": "In our tests on ten compounds of lanthanides with 4f in the core, our DFT code's charge on the lanthanide was 0.03 to 0.08 e higher than VASP's, and no other element's differed by more."}, "notes": ["Sites are numbered by element in the order of the structure's list, and are given only where an element's atoms differ by 0.05 e or more.", "A Bader charge is not an oxidation state: in a salt it's usually smaller, and in an alloy it also counts how the atoms share the space.", "Our own script averages the atoms' charges, and gives any maximum of the density on a bond between two like atoms of a non-metal or metalloid to those atoms.", "The remaining notes are on the crystal's structure and ground state.", "Nd is calculated as trivalent, with its 4f electrons held in the core, so their moment and levels are left out. Its PAW file is pslibrary's, regenerated with an added f projector that was set by agreement with VASP.", "The gap in r²SCAN is typically 20 to 30% too narrow, by our tests."], "structure": {"cell": {"a": 3.888, "c": 11.32}, "sites": [["Cs", "1a", 0, 0, 0], ["Nd", "1b", 0, 0, 0.5], ["Nb", "2h", 0.5, 0.5, 0.3025], ["O", "1d", 0.5, 0.5, 0.5], ["O", "2h", 0.5, 0.5, 0.1456], ["O", "4i", 0, 0.5, 0.3408]], "relaxed_in": "r²SCAN", "starting_structure": "a calculated one from the Open Quantum Materials Database"}, "values": {"mean_charges_e": {"Cs": 0.9, "Nd": 2.27, "Nb": 2.85, "O": -1.27}, "charges_of_unlike_sites_e": {"O1": -1.4, "O2": -1.13, "O3": -1.3}, "mean_basin_volumes_Å3": {"Cs": 34.2, "Nd": 15.9, "Nb": 9.2, "O": 14.6}}, "ground_state": {"method": "r²SCAN", "program": "our DFT code", "energy_above_hull_meV_per_atom": 42, "magnetic_order_without_4f_moments": "none"}, "notes_on_the_results": {"notes": ["The remaining notes are on the crystal's structure and ground state.", "Another structure of this formula, a measured one (COD 1532290) in space group Pmc2_1, lies 29 meV per atom below the crystal."]}, "run_times": {"this_property": ["Our DFT code, r²SCAN single point with Bader charges (11 atoms, 256 k-points): 12 s on 4 vCPUs (AMD EPYC)."]}}